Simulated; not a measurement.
{"formula": "Zn3Se2S", "space_group": "Cc", "property": "shifts of the vibrations at Γ with pressure", "method": {"name": "harmonic modes at Γ, from force constants by perturbation theory in r²SCAN, in cells with 2% less and more volume, with the shape and atoms relaxed", "program": "The DFT code, with our own scripts for the modes and their slopes", "known_error": "In our tests on 14 insulators without moments, half of 62 measured slopes, all under 10 cm⁻¹ per GPa, were met within 0.4, and nine in ten within 1.1."}, "notes": ["A Grüneisen parameter is −d ln ν/d ln V, and a slope is that times the frequency over the bulk modulus, both at zero pressure and 0 K.", "In our tests, two codes' Grüneisen parameters differed by up to 0.15 for lines above 170 cm⁻¹, and mostly by up to 0.4 for those from 90 to 150, and none under 90 was compared. For a line near 90 cm⁻¹ that pressure softens fast, they were −5.9 and −4.4.", "Polar modes are taken at their transverse frequencies.", "The cell's angles change too, so the axes' changes needn't add up to the volume's.", "The remaining notes are on the crystal's structure and ground state.", "The gap in r²SCAN is typically 20 to 30% too narrow, by our tests."], "structure": {"cell": {"a": 6.825, "b": 11.823, "c": 6.822, "beta": 109.44}, "sites": [["Zn", "4a", 0, 0.0775, 0], ["Zn", "4a", 0.0034, 0.2432, 0.513], ["Zn", "4a", 0.0186, 0.4165, 0.0135], ["Se", "4a", 0.3817, 0.084, 0.1335], ["Se", "4a", 0.3826, 0.2521, 0.6334], ["S", "4a", 0.3823, 0.4187, 0.1342]], "relaxed_in": "r²SCAN", "starting_structure": "a calculated one from the Alexandria database"}, "values": {"highest_mode_slope_cm-1_per_GPa": 7.4, "highest_mode_gruneisen_parameter": 1.67, "least_gruneisen_parameter_of_modes_from_50_cm-1": -1.2, "modes": [{"frequency_cm-1": 60, "symmetry": "A″", "allowed_in": "Raman and infrared", "gruneisen_parameter": -1.2, "slope_cm-1_per_GPa": -1.0, "kinetic_energy_and_motion": "Zn 57%, Se 38%"}, {"frequency_cm-1": 60, "symmetry": "A′", "allowed_in": "Raman and infrared", "gruneisen_parameter": -1.2, "slope_cm-1_per_GPa": -1.0, "kinetic_energy_and_motion": "Zn 57%, Se 37%"}, {"frequency_cm-1": 73, "symmetry": "A′", "allowed_in": "Raman and infrared", "gruneisen_parameter": -0.8, "slope_cm-1_per_GPa": -0.9, "kinetic_energy_and_motion": "Zn 60%, Se 38%"}, {"frequency_cm-1": 77, "symmetry": "A″", "allowed_in": "Raman and infrared", "gruneisen_parameter": -0.7, "slope_cm-1_per_GPa": -0.7, "kinetic_energy_and_motion": "Zn 66%, Se 29%"}, {"frequency_cm-1": 83, "symmetry": "A″", "allowed_in": "Raman and infrared", "gruneisen_parameter": -0.4, "slope_cm-1_per_GPa": -0.4, "kinetic_energy_and_motion": "Zn 68%, Se 26%"}, {"frequency_cm-1": 85, "symmetry": "A′", "allowed_in": "Raman and infrared", "gruneisen_parameter": -0.2, "slope_cm-1_per_GPa": -0.3, "kinetic_energy_and_motion": "Zn 72%, Se 20%"}, {"frequency_cm-1": 101, "symmetry": "A″", "allowed_in": "Raman and infrared", "gruneisen_parameter": 0.0, "slope_cm-1_per_GPa": 0.0, "kinetic_energy_and_motion": "Zn 72%, Se 24%"}, {"frequency_cm-1": 102, "symmetry": "A′", "allowed_in": "Raman and infrared", "gruneisen_parameter": 0.1, "slope_cm-1_per_GPa": 0.1, "kinetic_energy_and_motion": "Zn 70%, Se 25%"}, {"frequency_cm-1": 104, "symmetry": "A″", "allowed_in": "Raman and infrared", "gruneisen_parameter": 0.1, "slope_cm-1_per_GPa": 0.2, "kinetic_energy_and_motion": "Zn 75%, Se 21%"}, {"frequency_cm-1": 107, "symmetry": "A′", "allowed_in": "Raman and infrared", "gruneisen_parameter": 0.2, "slope_cm-1_per_GPa": 0.3, "kinetic_energy_and_motion": "Zn 78%, Se 16%"}, {"frequency_cm-1": 172, "symmetry": "A″", "allowed_in": "Raman and infrared", "gruneisen_parameter": 1.14, "slope_cm-1_per_GPa": 2.8, "kinetic_energy_and_motion": "Zn 79%, Se 19%; stretches Zn–Se"}, {"frequency_cm-1": 173, "symmetry": "A′", "allowed_in": "Raman and infrared", "gruneisen_parameter": 1.16, "slope_cm-1_per_GPa": 2.9, "kinetic_energy_and_motion": "Zn 83%, Se 15%; stretches Zn–Se"}, {"frequency_cm-1": 177, "symmetry": "A″", "allowed_in": "Raman and infrared", "gruneisen_parameter": 1.03, "slope_cm-1_per_GPa": 2.6, "kinetic_energy_and_motion": "Zn 64%, Se 34%"}, {"frequency_cm-1": 179, "symmetry": "A′", "allowed_in": "Raman and infrared", "gruneisen_parameter": 1.2, "slope_cm-1_per_GPa": 3.1, "kinetic_energy_and_motion": "Zn 83%"}, {"frequency_cm-1": 181, "symmetry": "A″", "allowed_in": "Raman and infrared", "gruneisen_parameter": 0.91, "slope_cm-1_per_GPa": 2.4, "kinetic_energy_and_motion": "Zn 87%"}, {"frequency_cm-1": 199, "symmetry": "A′", "allowed_in": "Raman and infrared", "gruneisen_parameter": 1.57, "slope_cm-1_per_GPa": 4.5, "kinetic_energy_and_motion": "Se 64%, Zn 35%; stretches Zn–Se"}, {"frequency_cm-1": 202, "symmetry": "A″", "allowed_in": "Raman and infrared", "gruneisen_parameter": 1.56, "slope_cm-1_per_GPa": 4.6, "kinetic_energy_and_motion": "Se 64%, Zn 35%; stretches Zn–Se"}, {"frequency_cm-1": 203, "symmetry": "A′", "allowed_in": "Raman and infrared", "gruneisen_parameter": 1.65, "slope_cm-1_per_GPa": 4.8, "kinetic_energy_and_motion": "Se 60%, Zn 40%; stretches Zn–Se"}, {"frequency_cm-1": 204, "symmetry": "A″", "allowed_in": "Raman and infrared", "gruneisen_parameter": 1.77, "slope_cm-1_per_GPa": 5.2, "kinetic_energy_and_motion": "Se 53%, Zn 47%; stretches Zn–Se"}, {"frequency_cm-1": 207, "symmetry": "A′", "allowed_in": "Raman and infrared", "gruneisen_parameter": 1.72, "slope_cm-1_per_GPa": 5.2, "kinetic_energy_and_motion": "Zn 50%, Se 50%; stretches Zn–Se"}, {"frequency_cm-1": 208, "symmetry": "A″", "allowed_in": "Raman and infrared", "gruneisen_parameter": 1.79, "slope_cm-1_per_GPa": 5.4, "kinetic_energy_and_motion": "Zn 50%, Se 50%; stretches Zn–Se"}, {"frequency_cm-1": 210, "symmetry": "A′", "allowed_in": "Raman and infrared", "gruneisen_parameter": 1.79, "slope_cm-1_per_GPa": 5.4, "kinetic_energy_and_motion": "Se 53%, Zn 47%; stretches Zn–Se"}, {"frequency_cm-1": 213, "symmetry": "A′", "allowed_in": "Raman and infrared", "gruneisen_parameter": 1.84, "slope_cm-1_per_GPa": 5.7, "kinetic_energy_and_motion": "Se 59%, Zn 40%; stretches Zn–Se"}, {"frequency_cm-1": 214, "symmetry": "A″", "allowed_in": "Raman and infrared", "gruneisen_parameter": 1.87, "slope_cm-1_per_GPa": 5.8, "kinetic_energy_and_motion": "Se 62%, Zn 37%; stretches Zn–Se"}, {"frequency_cm-1": 218, "symmetry": "A″", "allowed_in": "Raman and infrared", "gruneisen_parameter": 1.7, "slope_cm-1_per_GPa": 5.3, "kinetic_energy_and_motion": "Se 59%, Zn 40%; stretches Zn–Se"}, {"frequency_cm-1": 220, "symmetry": "A′", "allowed_in": "Raman and infrared", "gruneisen_parameter": 1.76, "slope_cm-1_per_GPa": 5.6, "kinetic_energy_and_motion": "Se 61%, Zn 37%; stretches Zn–Se"}, {"frequency_cm-1": 222, "symmetry": "A″", "allowed_in": "Raman and infrared", "gruneisen_parameter": 1.76, "slope_cm-1_per_GPa": 5.6, "kinetic_energy_and_motion": "Se 64%, Zn 35%; stretches Zn–Se"}, {"frequency_cm-1": 283, "symmetry": "A′", "allowed_in": "Raman and infrared", "gruneisen_parameter": 1.87, "slope_cm-1_per_GPa": 7.6, "kinetic_energy_and_motion": "S 81%, Zn 18%; stretches Zn–S"}, {"frequency_cm-1": 292, "symmetry": "A″", "allowed_in": "Raman and infrared", "gruneisen_parameter": 1.62, "slope_cm-1_per_GPa": 6.8, "kinetic_energy_and_motion": "S 86%; stretches Zn–S"}, {"frequency_cm-1": 299, "symmetry": "A″", "allowed_in": "Raman and infrared", "gruneisen_parameter": 1.68, "slope_cm-1_per_GPa": 7.2, "kinetic_energy_and_motion": "S 83%; stretches Zn–S"}, {"frequency_cm-1": 299, "symmetry": "A′", "allowed_in": "Raman and infrared", "gruneisen_parameter": 1.64, "slope_cm-1_per_GPa": 7.1, "kinetic_energy_and_motion": "S 83%; stretches Zn–S"}, {"frequency_cm-1": 306, "symmetry": "A′", "allowed_in": "Raman and infrared", "gruneisen_parameter": 1.66, "slope_cm-1_per_GPa": 7.3, "kinetic_energy_and_motion": "S 83%; stretches Zn–S"}, {"frequency_cm-1": 307, "symmetry": "A″", "allowed_in": "Raman and infrared", "gruneisen_parameter": 1.67, "slope_cm-1_per_GPa": 7.4, "kinetic_energy_and_motion": "S 87%; stretches Zn–S"}], "bulk_modulus_GPa": 69, "percent_change_of_axes_for_1_percent_of_volume": {"a": 0.33, "b": 0.34, "c": 0.33}}, "ground_state": {"method": "r²SCAN", "program": "dft", "energy_above_hull_meV_per_atom": 5, "magnetic_order": "none"}, "notes_on_the_results": {"notes": ["A separate calculation of its harmonic spectrum, by frozen waves, found no imaginary mode at its own wavevectors."]}, "run_times": {"this_property": ["r²SCAN relaxation in a fixed cell, 7 runs (12 atoms, 180 k-points): from 15 s (1 step) to 36 s (4 steps) on 16 vCPUs (AMD EPYC), summing to 3.1 min.", "r²SCAN DFPT Γ-point phonons with their ground state, 3 runs (12 atoms, 4×4×4 k-mesh): 75 to 95 s each on 16 vCPUs (Intel Xeon), summing to 4.4 min.", "Together these used 2.0 vCPU-hours."]}}